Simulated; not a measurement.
{"formula": "MgGaMoO4", "space_group": "Imma", "property": "surface energy and band edges", "of": {"face": "(0 0 1)", "terminations": ["Mg2O4, with Ga at 1.03 Å beneath it as cut", "Ga, with Mo2O4 at 1.12 Å beneath it as cut"]}, "method": {"name": "r²SCAN+U (U = 2.7 eV on Mo) on a slab, with HSE06 for the band edges that are marked so", "program": "dft", "known_error": "Magnets with a gap are untested, and on ten faces of other crystals ionisation energies were on average 0.8 eV too low in r²SCAN and 0.4 eV off in HSE06, and up to 1.7 and 1.1 too low. No slab in those tests had a U."}, "notes": ["The slab was started in the crystal's magnetic order, and no other was tried at the face.", "The band edges are the crystal's own, and leave out the face's states in the gap, which either side may hold.", "The moments are sizes, for each element's outermost atoms, however deep those lie. Each is within a sphere whose radius is about 0.4 of its atom's shortest bond, so a change in that bond at the face changes the value by that alone.", "The cut breaks 5.6 Ga–O (1.86 Å), 5.6 Mg–O (2.11 Å) and 5.6 Mo–O (2.12 Å) bonds per nm², for the two new faces together.", "The slab's two sides differ, so its energy and stress are their means, and any pair of numbers is in the order of the terminations.", "With a U, the d or f electrons at a face may have several states, and no other was sought.", "The slab is bare and stoichiometric. A learned potential (PET-OMat) chose its cut and starting positions, from which r²SCAN+U relaxed it, with its middle held. A reconstruction may have been missed.", "The remaining notes are on the crystal's structure and ground state.", "The gap in r²SCAN+U may be too narrow, but a U on Mo or W can also open a gap in a crystal that is really a metal.", "r²SCAN+U can choose the wrong magnetic order, or give one to a crystal that really has none."], "caution": "Some of these results are doubtful; see the notes after them.", "structure": {"cell": {"a": 5.904, "b": 6.056, "c": 8.593}, "sites": [["Mg", "4a", 0, 0, 0], ["Ga", "4e", 0, 0.25, 0.62], ["Mo", "4c", 0.25, 0.25, 0.25], ["O", "8h", 0, 0.004, 0.7541], ["O", "8i", 0.2413, 0.25, 0.0038]], "relaxed_in": "r²SCAN+U (U = 2.7 eV on Mo)", "starting_structure": "a calculated one from the Alexandria database", "slab": {"atoms": 140, "thickness_A": 21.5, "surface_cell": {"a": 5.9, "b": 12.11, "gamma": 90.0}}}, "values": {"mean_surface_energy_J_per_m2": 1.75, "ionisation_energy_eV": [5.7, 5.48], "electron_affinity_eV": [2.99, 2.78], "ionisation_energy_hse06_eV": [5.5, 5.27], "electron_affinity_hse06_eV": [2.65, 2.43], "filled_surface_states_above_valence_top_eV": 0.46, "empty_surface_states_below_conduction_bottom_eV": 0.66, "mean_tensile_surface_stress_averaged_over_directions_N_per_m": 0.0, "outer_atoms_move_out_from_slab_middle_A": [{"O": {"least": -0.24, "greatest": -0.08}, "Mg": -0.09}, {"Ga": 0.09}], "moment_within_spheres_of_topmost_atoms_μB": [{"Mo": 0.89}, {"Mo": 1.57}], "their_moment_within_spheres_in_the_crystal_μB": [{"Mo": 1.68}, {"Mo": 1.68}]}, "ground_state": {"method": "r²SCAN+U", "program": "dft", "energy_above_hull_meV_per_atom": 0, "magnetic_order": "antiferromagnetic"}, "notes_on_the_results": {"notes": ["Those differ slightly, which adds to the error of any difference between the runs, and can by itself fail a check.", "The surface stress isn't converged with thickness: a thinner slab gives -0.2 N/m.", "Another cut of this face, which the learned potential puts about as low or lower, wasn't calculated to the end or failed a check.", "The remaining notes are on the crystal's structure and ground state.", "A U works against bonds between atoms of Mo or W, and favours moments in their place. In this crystal, atoms of Mo or W have moments, and their polyhedra share edges or faces. Not all such neighbours really bond. But if these do, their moments, their couplings and the gap may be false, and a form with shorter bonds may be more stable. An oxide may also seem much more stable than it is: of 36 with such moments, the U lowered the energy above the hull in 28, and by over 100 meV per atom in 11."]}, "run_times": {"this_property": ["The learned potential PET-OMat, first guess at the structure, which DFT may not use (28 atoms): 13 s on 4 vCPUs (AMD EPYC).", "The learned potential PET-OMat, screening and relaxations of candidate slabs, 4 runs: from 84 s (at most 96 atoms, 1 face) to 6.6 min (at most 96 atoms, 7 faces) on 16 vCPUs (AMD EPYC), summing to 16 min.", "r²SCAN+U single point, 26 runs (spin-polarised): from 8 s (28 atoms, 48 k-points) to 45 min (84 atoms, 45 k-points, cell with vacuum) on 16 vCPUs, summing to 2.0 h.", "r²SCAN+U single point, 3 runs (140 atoms, 45 k-points, spin-polarised, cell with vacuum): 11 to 30 min each on 32 vCPUs (Intel Xeon), summing to 71 min.", "r²SCAN+U relaxation in a fixed cell, 11 runs (spin-polarised, cell with vacuum): from 58 s (56 atoms, 9 k-points, 8 steps) to 46 min (140 atoms, 18 k-points, 5 steps) on 16 vCPUs, summing to 1.7 h.", "r²SCAN+U single point with band energies (140 atoms, 45 k-points, bands at 17 k-points, spin-polarised, cell with vacuum): 35 min on 32 vCPUs (Intel Xeon).", "r²SCAN+U single point with band energies (28 atoms, 24 k-points, bands at 1 k-point, spin-polarised): 13 s on 4 vCPUs (AMD EPYC).", "r²SCAN+U single point with band energies, 4 runs (spin-polarised, cell with vacuum): from 6.9 min (140 atoms, 15 k-points, bands at 18 k-points) to 12 min (140 atoms, 8 k-points, bands at 18 k-points) on 16 vCPUs, summing to 33 min.", "HSE06 single point with band energies (28 atoms, 24 k-points, bands at 1 k-point, spin-polarised): 30 s on 16 vCPUs (AMD EPYC).", "PBEsol+U single point (28 atoms, 15 k-points, spin-polarised): 12 s on 4 vCPUs (AMD EPYC).", "HSE06 single point, 6 runs (spin-polarised): from 29 s (28 atoms, 24 k-points) to 35 min (84 atoms, 6 k-points, cell with vacuum) on 16 vCPUs, summing to 65 min.", "r²SCAN+U single point (140 atoms, 8 k-points, spin-polarised, cell with vacuum): 18 min on 32 vCPUs (Intel Xeon).", "Together these used 156 vCPU-hours.", "These runs were for 5 cuts of its faces together."]}}